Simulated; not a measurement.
{"reaction": "Ti(NMe2)3(SH) → Ti(NMe2)3 + SH", "what": "Loss of SH from tris(dimethylamido)(sulfanyl)titanium as a radical, in the gas", "ligands": {"NMe2": "dimethylamido", "SH": "sulfanyl"}, "about": "Each species is calculated as one uncharged molecule in vacuum, in its lowest form found, whatever its form in a real solid, liquid or vapour. Molecules are chosen to fill series, and some have never been made.", "series": ["Loss of SH from M(NMe2)3(SH) as a radical, in the gas", "Loss of X from Ti(NMe2)3X as a radical, in the gas", "Loss of SH from Ti(SH)Z3 as a radical, in the gas"], "method": {"program": "The DFT code, in Gaussian basis sets, with all electrons and scalar relativity (X2C).", "structures": "Shapes, conformers and spins were searched with the learned potential OrbMol-v2. The lowest few of each spin were then relaxed in PBE0-D3(BJ), which also gave the harmonic vibrations. That used x2c-TZVPPall on C and H, and the energies' basis on other atoms.", "energies": "Single points on those structures, each with a search for lower electronic states, in x2c-TZVPPall (quadruple zeta from K on) with added diffuse functions, and with no counterpoise correction. Open shells are unrestricted, and so is a singlet where that lowers it. Each species has the spin that is lowest in ωB97M-V, which is the main method. ωB97M(2) is a double hybrid. Its second-order term can fail badly for a partly filled d shell, above all in the first row.", "CCSD(T)": "On restricted Hartree–Fock orbitals, in x2c-TZVPPall, plus MP2's change on going to x2c-QZVPPall with added diffuse functions. Hf to Hg instead have cc-pwCVTZ-PP and cc-pwCVQZ-PP, with core potentials. The valence is correlated, with any shells just under it, and the rest is frozen. It isn't extrapolated to a complete basis.", "thermal_terms": "An ideal gas at 1 bar, of rigid rotors with PBE0-D3(BJ)'s unscaled harmonic vibrations. The entropy of modes under about 100 cm⁻¹ is damped by Grimme's formula. Only one conformer counts, so entropies and free energies of floppy molecules are rough. All the methods share these terms, and the spin–orbit shift.", "charges_and_bond_orders": "Intrinsic charges and spin populations come from the DFT code's own form of intrinsic atomic orbitals, and bond orders are Wiberg–Mayer indices in similar orbitals.", "spin_orbit_coupling": "Only degenerate radicals' first-order lowering is counted, from their PBE0 orbitals, or for a free atom from the DFT code's built-in PBE atom."}, "check_against_measurements": "This reaction counts as unchecked, as the check had too few cases like it. On 30 measured transition metals' bond enthalpies (nearly all to F, Cl or methyl, and none of them to Zr or Hf), ωB97M-V is off by a mean of 18 kJ/mol (4.8%), and passes the marks that were set beforehand.", "check_of_the_search": "Of 139 random reactions that were searched again, with 2.5 times the effort and other random starts, 0 of 263 species and 2 of 32 saddles came out over 4 kJ/mol lower. The largest fall in a barrier was 41 kJ/mol (13%). The reaction enthalpies moved by a mean of 0.1 kJ/mol (0.04%). That leaves out 1 whose repeat hadn't ended.", "doubts": ["Some of these results are doubtful; see the notes after them."], "products_less_reactants": {"enthalpy_at_298_K_kJ_per_mol": {"ωB97M-V": 344.2, "PBE0-D3(BJ)": 352.4, "r²SCAN-D4": 368.8, "ωB97M(2)": 370.5, "CCSD(T)": 369.4}, "agreement": "The 5 values agree on its sign. They span 26 kJ/mol, or 8% of ωB97M-V's.", "its_parts_kJ_per_mol": {"ωB97M-V electronic energy": 353.6, "spin–orbit shift": -2.3, "PBE0-D3(BJ) zero-point energy": -10.4, "heating to 298 K": 3.3}, "PBE0-D3(BJ)_entropy_at_298_K_J_per_mol_K": 147, "ωB97M-V_Gibbs_energy_at_1_bar_kJ_per_mol": {"298 K": 300, "500 K": 271, "700 K": 241}, "D3(BJ)_dispersion's_part_of_PBE0's_value_kJ_per_mol": 17.8}, "the_broken_bond_in_PBE0-D3(BJ)": {"ligand": "SH", "distances_Å": {"Ti–S": 2.363}, "bond_order": 0.81, "relaxed_force_constant_N_per_m": 156, "ligand's_intrinsic_charge_e": -0.47, "ligand's_Bader_charge_e": -0.63, "electronic_energy_to_part_the_unrelaxed_fragments_kJ_per_mol": 390, "their_relaxation_afterwards_kJ_per_mol": {"the rest": -28, "the ligand": 0}}, "ceilings_on_the_rate": {"method": "A rough ceiling, as no path was searched: the equilibrium constant, times the rate at which the two products would rejoin if every collision of hard spheres 5 Å across did so, and at most kT/h. A barrier to rejoining, a change of spin or the need to line up makes the real rate lower, perhaps by powers of ten. It's the forward rate alone, in the high-pressure limit, so a small molecule at a reactor's pressure can be far slower, and a surface far faster. The rates aren't checked against measurements, and an error of 10 kJ/mol changes one 8-fold at 300 °C. The methods share their entropies, whose error can be tenfold too, and isn't in the spread.", "200 °C": {"log10_of_the_rate_per_s": {"ωB97M-V": -20.4, "PBE0-D3(BJ)": -21.3, "r²SCAN-D4": -23.2, "ωB97M(2)": -23.3, "CCSD(T)": -23.2}, "spread_across_methods_in_powers_of_ten": 2.9, "in_ωB97M-V": {"set_by": "the products' parting", "ΔH_kJ_per_mol": 343, "log10_of_the_prefactor_of_exp(−ΔH/RT)_per_s": 17.5}}, "300 °C": {"log10_of_the_rate_per_s": {"ωB97M-V": -13.9, "PBE0-D3(BJ)": -14.6, "r²SCAN-D4": -16.1, "ωB97M(2)": -16.2, "CCSD(T)": -16.2}, "spread_across_methods_in_powers_of_ten": 2.4, "in_ωB97M-V": {"set_by": "the products' parting", "ΔH_kJ_per_mol": 343, "log10_of_the_prefactor_of_exp(−ΔH/RT)_per_s": 17.4}}, "400 °C": {"log10_of_the_rate_per_s": {"ωB97M-V": -9.2, "PBE0-D3(BJ)": -9.9, "r²SCAN-D4": -11.1, "ωB97M(2)": -11.3, "CCSD(T)": -11.2}, "spread_across_methods_in_powers_of_ten": 2.0, "in_ωB97M-V": {"set_by": "the products' parting", "ΔH_kJ_per_mol": 342, "log10_of_the_prefactor_of_exp(−ΔH/RT)_per_s": 17.3}}}, "species": [{"species": "Ti(NMe2)3(SH)", "name": "tris(dimethylamido)(sulfanyl)titanium", "formula": "C6H19N3STi", "spin": "singlet", "starts_relaxed": {"by the learned potential": 32, "by DFT, until clearly higher": 2}, "in_PBE0-D3(BJ)": {"bonds_to_the_centre": [{"ligand": "NMe2", "count": 2, "distances_Å": {"Ti–N": 1.871}, "bond_order": 1.07, "relaxed_force_constant_N_per_m": 335, "ligand's_intrinsic_charge_e": -0.24}, {"ligand": "NMe2", "count": 1, "distances_Å": {"Ti–N": 1.881}, "bond_order": 1.03, "relaxed_force_constant_N_per_m": 326, "ligand's_intrinsic_charge_e": -0.27}, {"ligand": "SH", "count": 1, "distances_Å": {"Ti–S": 2.363}, "bond_order": 0.81, "relaxed_force_constant_N_per_m": 156, "ligand's_intrinsic_charge_e": -0.47}], "angles_degrees": {"N–Ti–N": [108, 109, 111], "N–Ti–S": [105, 112, 113]}, "centre's_charge_e": {"intrinsic": 1.24, "Bader": 2.05}, "dipole_moment_D": 3.2, "highest_filled_level_eV": -6.23, "orbital_gap_eV": 5.4, "zero_point_energy_kJ_per_mol": 667.4, "entropy_at_298_K_J_per_mol_K": 566, "strongest_harmonic_infrared_bands_[cm⁻¹,km/mol]": [[988, 367], [1299, 146], [2979, 501], [2986, 100], [3019, 130]], "atoms_Å": "Ti 0.000 0.000 0.000; C -1.812 -0.052 2.427; N -0.706 0.465 1.669; C -0.048 1.585 2.302; H -2.579 0.716 2.592; H -1.485 -0.405 3.415; H -2.271 -0.891 1.905; H 0.769 1.960 1.677; H 0.375 1.304 3.276; H -0.742 2.419 2.461; C -0.523 -2.813 -0.959; N -0.958 -1.474 -0.669; C -2.340 -1.242 -1.015; H 0.522 -2.945 -0.680; H -0.631 -3.050 -2.027; H -1.116 -3.552 -0.402; H -3.010 -1.906 -0.451; H -2.628 -0.210 -0.800; H -2.521 -1.413 -2.084; C 2.704 -0.538 1.275; N 1.805 -0.496 0.156; C 2.444 -0.784 -1.105; H 3.521 0.189 1.165; H 2.172 -0.316 2.200; H 3.162 -1.531 1.379; H 3.231 -0.055 -1.340; H 1.719 -0.757 -1.926; H 2.897 -1.785 -1.107; S -0.302 1.918 -1.346; H 0.426 1.463 -2.380"}}, {"species": "Ti(NMe2)3", "name": "tris(dimethylamido)titanium", "formula": "C6H18N3Ti", "spin": "doublet", "⟨S²⟩_in_ωB97M-V": 0.754, "starts_relaxed": {"by the learned potential": 32, "by DFT, until clearly higher": 1}, "in_PBE0-D3(BJ)": {"bonds_to_the_centre": [{"ligand": "NMe2", "count": 3, "distances_Å": {"Ti–N": 1.912}, "bond_order": 0.94, "relaxed_force_constant_N_per_m": 294, "ligand's_intrinsic_charge_e": -0.37}], "angles_degrees": {"N–Ti–N": [120]}, "centre's_charge_e": {"intrinsic": 1.12, "Bader": 1.73}, "centre's_intrinsic_spin_population": 1.11, "dipole_moment_D": 0.0, "highest_filled_level_eV": -4.65, "orbital_gap_eV": 4.0, "zero_point_energy_kJ_per_mol": 640.9, "entropy_at_298_K_J_per_mol_K": 517, "strongest_harmonic_infrared_bands_[cm⁻¹,km/mol]": [[599, 210], [991, 456], [1292, 172], [2966, 762], [3002, 274]], "atoms_Å": "Ti 0.000 0.000 0.000; C 2.470 1.646 0.042; N 1.031 1.610 0.056; C 0.455 2.928 0.118; H 2.889 0.636 0.031; H 2.859 2.181 -0.837; H 2.869 2.151 0.934; H 0.750 3.463 1.033; H -0.637 2.882 0.096; H 0.770 3.545 -0.736; C -2.789 -0.985 0.243; N -1.807 -0.005 0.630; C -2.342 0.972 1.542; H -2.372 -1.697 -0.473; H -3.659 -0.514 -0.237; H -3.162 -1.555 1.107; H -2.731 0.500 2.455; H -1.574 1.685 1.849; H -3.170 1.542 1.092; C 1.922 -1.640 -1.560; N 0.781 -1.607 -0.683; C 0.298 -2.927 -0.370; H 1.687 -2.147 -2.507; H 2.773 -2.170 -1.108; H 2.254 -0.629 -1.811; H -0.545 -2.882 0.324; H -0.036 -3.466 -1.269; H 1.077 -3.539 0.106"}}, {"species": "SH", "name": "sulfanyl radical", "formula": "HS", "smiles": "[SH]", "spin": "doublet", "⟨S²⟩_in_ωB97M-V": 0.753}], "notes_on_the_results": {"doubts": ["ωB97M-V's reaction energy is 25 kJ/mol below CCSD(T)'s 379 (both electronic), so the main value is unsure."]}, "run_times": ["search over shapes, conformers and spins, with the learned potential OrbMol-v2, 3 runs (2 to 30 atoms): 11 to 570 s each on 4 vCPUs (AMD EPYC).", "PBE0-D3(BJ) relaxations and vibrations, in the DFT code, 2 runs (28 to 30 atoms): 239 to 508 s each on 16 vCPUs (AMD EPYC).", "single points in four functionals, with PBE0's charges and bond orders, in the DFT code, 2 runs (28 to 30 atoms): 211 s each on 16 vCPUs (AMD EPYC).", "PBE0-D3(BJ) relaxations and vibrations, in the DFT code (2 atoms): 5 s on 4 vCPUs (AMD EPYC).", "single points in four functionals, with PBE0's charges and bond orders, in the DFT code (2 atoms): 8 s on 4 vCPUs (AMD EPYC).", "CCSD(T) in a triple-zeta basis, and MP2 in a quadruple-zeta one, in the DFT code, 2 runs (28 to 30 atoms): 57 to 116 s each on one H200.", "CCSD(T) in a triple-zeta basis, and MP2 in a quadruple-zeta one, in the DFT code (2 atoms): 4 s on 4 vCPUs (AMD EPYC).", "PBE0-D3(BJ) single points of the two unrelaxed fragments, in the DFT code (28 atoms): 44 s on 8 vCPUs (Intel Xeon)."]}